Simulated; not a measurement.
{"formula": "K2BaCaSb2", "space_group": "Pmc2_1", "property": "spin–orbit splittings at the band edges", "method": {"name": "r²SCAN with spin–orbit coupling", "program": "dft", "known_error": "In our tests on 11 semiconductors with no atom heavier than tellurium, r²SCAN's split-off energies were typically 5% under the measured ones (in Carrier and Wei, arXiv:cond-mat/0403409), while its gaps are usually too narrow, and its spin splittings have had only one test against measurement (Sakano et al., arXiv:1205.3005)."}, "notes": ["The bands, and so the gap, were made self-consistent with spin–orbit coupling, with no atom moved.", "Coordinates of k are in the reciprocal axes of the conventional cell.", "The remaining notes are on the crystal's structure and ground state.", "The gap in r²SCAN+rVV10 is typically 20 to 30% too narrow, by our tests.", "With spin–orbit coupling a gap in r²SCAN+rVV10 is usually too narrow, so it needn't be nearer the real one than the gap without."], "values": {"r²SCAN_gap_without_the_coupling_eV": 1.63, "r²SCAN_gap_with_the_coupling_eV": 1.49, "valence_top_at": "near k = (0.04, 0, 0)", "conduction_bottom_at": "Γ", "valence_spin_splitting_meV": 84, "valence_spin_splitting_coefficient_α_eV_Å": 0.95, "conduction_spin_splitting_meV": 0, "conduction_spin_splitting_coefficient_α_eV_Å": 0.07}, "structure": {"cell": {"a": 5.302, "b": 10.069, "c": 8.64}, "sites": [["K", "2a", 0, 0.1587, 0], ["K", "2b", 0.5, 0.0799, 0.3129], ["Ba", "2a", 0, 0.4434, 0.343], ["Ca", "2b", 0.5, 0.3155, 0.6909], ["Sb", "2a", 0, 0.1758, 0.5961], ["Sb", "2b", 0.5, 0.3864, 0.0562]], "relaxed_in": "r²SCAN+rVV10", "starting_structure": "a guess, made by putting other elements into another crystal's structure, and relaxing or resizing it with learned potentials"}, "ground_state": {"method": "r²SCAN+rVV10", "program": "dft", "energy_above_hull_meV_per_atom": 0, "magnetic_order": "none"}, "notes_on_the_results": {"notes": ["Without the coupling, neither edge is a threefold level that lies clear of the other bands, so no split-off energy is given.", "Spins at the valence edge: the band's two branches lie 84 meV apart. The edge lies 0.049 Å⁻¹ from Γ, where time reversal makes them meet, and 25 meV higher than the band there. Near Γ they part by 2αk, with a linear coefficient α of 0.95 eV Å along [1 0 0] and next to nothing across it. The spins keep mostly to one axis, along [0 1 0]. Their component along it makes up 100% of their squared length, with each direction of k weighted by its splitting squared. Rashba's pattern makes up 50% of the spins' squared length, with the same weights.", "Spins at the conduction edge: the band's two branches lie within 1 meV of each other. Near Γ they part by 2αk, with a linear coefficient α of 0.07 eV Å along [0 1 0] and next to nothing across it. The spins keep mostly to one axis, along [1 0 0]. Their component along it makes up 100% of their squared length, with each direction of k weighted by its splitting squared. Rashba's pattern makes up 54% of the spins' squared length, with the same weights."]}, "run_times": {"this_property": ["r²SCAN single point, 2 runs (12 atoms): 18 s (24 k-points) and 47 s (90 k-points) on 4 vCPUs (Intel Xeon).", "r²SCAN single point with band energies (12 atoms, 24 k-points, bands at 57 k-points): 27 s on 16 vCPUs (Intel Xeon).", "r²SCAN single point with band energies, 2 runs (12 atoms, 24 k-points): 21 s (bands at 7 k-points) and 29 s (bands at 4 k-points) on 4 vCPUs (Intel Xeon).", "r²SCAN+SOC single point with band energies (12 atoms, 24 k-points, with a search for the band edges over many further k-points): 2.4 min on 16 vCPUs (Intel Xeon).", "Together these used 53 vCPU-minutes."]}}